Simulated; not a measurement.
{"formula": "RbNp(PO4)2", "space_group": "P-3", "property": "effective masses", "method": {"name": "r²SCAN without spin–orbit coupling or phonons, as the bare bands' conductivity masses, averaged over each edge's carriers at 300 K", "program": "The DFT code and BoltzTraP2 26.3.1"}, "notes": ["A carrier's mass is the harmonic mean over directions.", "The distance to the next band is the least at one k-point, among the states within 0.1 eV of the edge.", "A density-of-states mass is that of one band with both spins which would hold as many carriers.", "The moments are held in their order, which a real crystal may have lost at 300 K. Another order, even of nearly the same energy, can halve or double a heavy mass.", "Values are capped at 50 mₑ. A heavier mass is only rough, and the interpolation's noise can make it far too light.", "In reality an actinide's 5f bands are much changed by spin–orbit coupling and by correlation, which are left out, so the figures for any edge that is made of them are only a rough guide.", "Coordinates of k are in the reciprocal axes of the conventional cell.", "The remaining notes are on the crystal's structure and ground state.", "A partly filled 5f shell has several states in r²SCAN, and a calculation can end in one that is up to 0.1 eV per atom above the lowest, with another gap and another ranking of the magnetic orders.", "The ground state's moments on neptunium are the spins alone, without the orbital moments that spin–orbit coupling brings. The real moments on neptunium, and their order, may be quite different, or they may vanish.", "r²SCAN puts the filled 5f levels of neptunium too high and the empty ones too low, so the real gap may be much wider than r²SCAN's, as it was by 1.5 to 2 eV in our tests of three dioxides.", "With spin–orbit coupling a gap in r²SCAN is usually too narrow, so it needn't be nearer the real one than the gap without.", "r²SCAN can choose the wrong magnetic order, or give one to a crystal that really has none."], "caution": "Some of these results are doubtful; see the notes after them.", "values": {"electron_mass_mₑ": 25, "electron_masses_by_direction_mₑ": {"in the ab plane": 17, "along c": "over 50"}, "electron_density_of_states_mass_mₑ": 17, "effective_density_of_conduction_states_at_300_K_per_cm3": 1.8e+21, "conduction_bottom_at": "L", "distance_to_the_next_conduction_band_of_its_spin_eV": 0.0, "distance_to_the_conduction_bottom_of_the_other_spin_eV": 0.57, "hole_mass_mₑ": "over 50", "hole_masses_by_direction_mₑ": {"in the ab plane": "over 50", "along c": "over 50"}, "hole_density_of_states_mass_mₑ": 17, "effective_density_of_valence_states_at_300_K_per_cm3": 1.7e+21, "valence_top_at": "Γ", "distance_to_the_next_valence_band_of_its_spin_eV": 0.25, "distance_to_the_valence_top_of_the_other_spin_eV": 0.71}, "structure": {"cell": {"a": 5.081, "c": 8.848}, "sites": [["Rb", "1a", 0, 0, 0], ["Np", "1b", 0, 0, 0.5], ["P", "2d", "1/3", "2/3", 0.2837], ["O", "2d", "1/3", "2/3", 0.1165], ["O", "6g", 0.0722, 0.3652, 0.3531]], "relaxed_in": "r²SCAN", "starting_structure": "a calculated one from the Alexandria database"}, "ground_state": {"method": "r²SCAN", "program": "dft", "energy_above_hull_meV_per_atom": 24, "magnetic_order": "ferromagnetic", "kind_of_order_is_decided_in_this_method": false}, "notes_on_the_results": {"notes": ["Spin–orbit coupling, which is left out, takes much of r²SCAN's gap, so the real masses may be far from these, and even several times lighter.", "Electrons, whose edge lies at L: 17.2 mₑ in the ab plane and 500 along c, with a harmonic mean of 25.3. Their density-of-states mass, that of one band with both spins which would hold as many carriers as all their valleys do, is 17.0 mₑ. At the edge's own wavevector, the next band of its spin lies 0.04 eV higher. Among the states within 0.1 eV of the edge, that vertical distance falls to zero. The other spin's edge lies about 0.57 eV higher.", "Holes, whose edge lies at Γ: 81 mₑ in the ab plane and 610 along c, with a harmonic mean of 110. Their density-of-states mass, that of one band with both spins which would hold as many carriers as all their valleys do, is 16.9 mₑ. At the edge's own wavevector, the next band of its spin lies 0.42 eV lower. Among the states within 0.1 eV of the edge, that vertical distance falls to about 0.25 eV. The other spin's edge lies about 0.71 eV lower.", "HSE06 puts the conduction bottom at M, so the electrons' masses may differ from these.", "HSE06 puts the valence top near k = (0.25, 0, 0.33), so the holes' masses may differ from these.", "The gap of these bands, 1.28 eV, is well under HSE06's, 3.13, so their edges may be other states than the real ones, or have other shapes.", "The remaining notes are on the crystal's structure and ground state.", "The magnetic order is undecided, since the lowest states are too close to rank with confidence."], "on_the_method": {"known_error": "We have no test on magnets or on bands as narrow as its electrons' and holes', whose masses depend strongly on the functional, and whose real carriers often hop as small polarons."}}, "run_times": {"this_property": ["r²SCAN single point with band energies, 4 runs (12 atoms, 288 k-points, spin-polarised): from 19 s (bands at 56 k-points) to 78 s (bands at 320 k-points) on 16 vCPUs (Intel Xeon), summing to 3.2 min.", "BoltzTraP2, band interpolation and Boltzmann transport (12 atoms, 6 bands, 56 irreducible k-points): 4 s on 4 vCPUs (AMD EPYC).", "Together these used 51 vCPU-minutes."]}}